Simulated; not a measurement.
{"material": "amorphous SiO₂/largely crystalline HfO₂ with an oxide layer of 50% Ba and 50% Tl", "family": "dipole layers between amorphous silica and largely crystalline hafnia", "design": {"dopant": "Tl", "codopant": "Ba", "share": 50}, "added_cations_1e14_per_cm2": {"Ba": 3.63, "Tl": 3.63}, "method": "Learned potentials made this structure. NEP89 quenched the two films, and PET-MAD relaxed them, and then, with every mass set to 25 u, melted the middle of the stack at 5000 K, held it at 3200 K for 4.5 ps, cooled it to 1400 K in 9 ps and then to 100 K, and relaxed it. r²SCAN at 500 eV (PAW, Γ point, dipole correction) then relaxed it for up to 12 steps, towards 0.12 eV/Å. Atoms tagged 0 stayed where the potentials put them, and those tagged 2 moved as one body. The undoped stacks' and crystalline oxides' values were calculated beforehand in the DFT code, with the same PAW files. A threshold shift is the vacuum step of a blank, which is the same stack with a layer of HfO₂, less this stack's.", "check_against_measurements": "This method missed its check: for six elements, differences between mean shifts were 0.32 V off, where 0.25 was allowed and predicting no change gives 0.44. That supports a large change's direction, and not its size. The other quantities are unchecked. No measured shift was compared for Ba. No measured shift was compared for Tl.", "limits": "There is no silicon channel, gate metal or fixed charge, and the layer was put at the interface by hand. The potentials have no explicit long-range electrostatics. PET-MAD's energies favour large dipoles more than r²SCAN's do, so it probably exaggerates differences between layers. The slab's free faces can set its gap. The melt's height is fixed by an assumed volume for each oxide, which the added thickness mostly repeats.", "note": "This is one small glass. Its step scatters from glass to glass by 0.6 to 1.2 V, depending on the layer, so only the mean of many is a prediction. A state's shares are as the DFT code divides it among the atoms, and another division would give other shares.", "zero_of_the_shifts": "The blank only adds HfO₂ to HfO₂, which should shift nothing, yet its vacuum step lies 0.26 ± 0.05 V from that of the stack with no layer, for an unknown cause. So the zero of these shifts is unsure by about that much, and those from the blank were mostly more negative than the measured ones.", "threshold_shift_of_all_cells_V": {"mean": -1.198, "standard_error": 0.087, "cells": 123, "mean_from_the_stack_with_no_layer": -0.944}, "r2SCAN": {"vacuum_step_hafnia_less_silica_eV": -0.917, "slab_gap_eV": 3.29, "highest_filled_state_shares": {"O": 0.58, "Si": 0.01, "Hf": 0.02, "Ba": 0.0, "Tl": 0.38}, "lowest_empty_state_shares": {"O": 0.32, "Si": 0.01, "Hf": 0.06, "Ba": 0.03, "Tl": 0.58}, "threshold_shift_V": -1.086, "largest_force_left_eV_per_angstrom": 0.084, "dopants": {"Ba": {"effective_coordination_number": 5.43, "oxygen_bond_angstrom": 2.721, "share_of_its_oxygens_on_Si": 0.5, "share_of_its_oxygens_on_Hf": 0.7}, "Tl": {"effective_coordination_number": 3.87, "oxygen_bond_angstrom": 2.629, "share_of_its_oxygens_on_Si": 0.57, "share_of_its_oxygens_on_Hf": 0.43}}, "Si_O_Si_bridges": 43, "oxygens_on_one_Si": 10, "O_O_bonds": 0}, "structure_from_the_learned_potentials": {"cell_angstrom": [10.5, 10.5, 30.0], "elements": "O O Si O Si Si Si O O O O Si O O O O O O O Si O Si O Si O Si Si O O Si O Si O O O O O Si O O Si O Si Si O O Si O O O O Si Si O O O Si O Si O O O O O O O O Si O Si Si O Hf O O Hf O Hf O O Hf O Hf O O O O O Hf Hf O O Hf O O O O Hf O O Hf O O O O O O O Hf Hf O O O O Hf O Hf O Hf Hf O O Hf Hf Hf O O Hf O O Hf O Hf O O O O Hf O Hf O O O O Ba O O Tl O O Ba Tl Tl Ba Ba O O Tl", "tags": "01110001101101101001010101101101101111000100010111111011000110001001110122111111122221211221121121211211112212212122222112221121222221112211212111111111111111", "positions_angstrom": [[1.367, 3.552, 9.198], [0.528, 5.307, 11.203], [6.964, 4.714, 9.662], [3.545, 7.532, 13.37], [2.68, 0.043, 7.403], [1.785, 3.06, 7.702], [7.221, 2.867, 6.087], [6.439, 8.993, 14.693], [10.074, 9.231, 12.01], [1.906, 1.447, 7.635], [8.519, 0.784, 10.695], [7.25, 8.421, 13.425], [5.672, 4.278, 8.79], [10.261, 8.551, 18.672], [4.144, 8.235, 10.832], [3.459, 10.0, 8.749], [3.652, 1.552, 11.478], [0.466, 3.497, 6.777], [2.461, 7.602, 8.729], [8.5, 2.36, 11.028], [6.526, 1.433, 5.686], [3.526, 8.667, 12.291], [8.234, 2.994, 7.439], [7.276, 10.244, 10.705], [9.153, 5.465, 6.709], [7.114, 5.57, 12.441], [9.852, 9.917, 17.817], [6.089, 9.77, 6.92], [5.918, 0.593, 10.926], [4.931, 0.869, 12.161], [8.081, 5.749, 9.028], [0.77, 9.729, 11.049], [9.929, 2.963, 10.74], [5.876, 3.805, 6.3], [0.662, 9.347, 14.485], [2.059, 9.072, 11.746], [6.402, 5.502, 10.978], [0.778, 3.797, 10.668], [10.291, 7.312, 8.022], [7.688, 7.738, 7.497], [4.943, 3.433, 7.611], [8.764, 8.276, 13.966], [8.811, 6.591, 7.83], [9.366, 3.856, 6.557], [3.839, 0.305, 6.255], [7.259, 9.198, 11.963], [5.399, 0.698, 6.652], [2.063, 1.481, 13.652], [8.697, 5.594, 12.263], [6.556, 4.32, 13.341], [4.349, 9.999, 12.852], [10.274, 5.506, 12.695], [6.948, 2.742, 13.665], [5.242, 8.067, 8.71], [7.482, 3.289, 10.214], [7.606, 2.468, 15.069], [3.756, 8.474, 9.281], [8.5, 3.417, 5.167], [6.584, 8.789, 8.087], [1.834, 3.236, 11.741], [10.488, 4.34, 13.751], [1.533, 9.385, 7.107], [3.312, 3.668, 7.4], [7.314, 9.8, 9.136], [9.915, 3.647, 18.458], [0.505, 9.265, 9.499], [5.182, 1.82, 7.842], [10.315, 8.471, 13.473], [5.644, 1.808, 13.28], [2.155, 1.687, 12.077], [1.046, 8.33, 8.285], [1.064, 0.822, 11.203], [8.329, 9.709, 23.298], [4.831, 0.645, 24.825], [0.48, 2.048, 20.183], [6.669, 8.904, 16.707], [4.775, 7.349, 20.265], [3.023, 5.229, 20.373], [7.352, 7.034, 19.929], [4.848, 9.811, 21.128], [10.07, 4.06, 20.384], [10.076, 5.577, 23.017], [1.325, 4.458, 23.302], [3.079, 0.321, 23.014], [3.077, 5.568, 23.007], [8.039, 1.949, 20.677], [10.079, 0.326, 23.006], [3.204, 9.471, 18.864], [1.226, 2.26, 18.124], [6.579, 7.044, 24.399], [1.327, 0.643, 24.827], [5.407, 0.094, 16.84], [4.371, 3.435, 18.222], [1.324, 3.085, 24.776], [0.98, 2.857, 16.312], [1.349, 4.526, 21.241], [4.824, 3.087, 24.78], [5.958, 6.429, 18.619], [3.077, 3.043, 22.82], [7.348, 6.972, 17.163], [6.57, 3.378, 20.677], [8.326, 5.897, 24.833], [8.652, 9.638, 16.75], [9.166, 0.427, 18.882], [1.961, 7.038, 20.321], [6.461, 9.56, 18.903], [10.078, 8.3, 22.82], [6.578, 8.298, 22.816], [6.608, 8.634, 20.67], [10.079, 7.047, 24.404], [4.828, 5.895, 24.822], [4.994, 3.512, 16.483], [10.079, 3.05, 22.819], [8.237, 4.432, 21.196], [3.079, 7.042, 24.395], [3.078, 8.294, 22.811], [10.08, 1.793, 24.4], [6.58, 0.326, 23.008], [6.579, 1.791, 24.404], [4.739, 0.23, 18.674], [5.502, 2.034, 19.377], [8.329, 0.643, 24.826], [1.328, 9.708, 23.298], [3.078, 1.792, 24.404], [10.428, 7.857, 20.557], [4.754, 4.359, 21.12], [8.328, 8.339, 24.772], [3.184, 8.651, 20.647], [4.827, 8.336, 24.769], [8.33, 3.085, 24.774], [4.828, 4.454, 23.301], [6.579, 5.573, 23.01], [8.328, 4.46, 23.304], [3.242, 1.618, 17.972], [8.547, 9.426, 21.155], [2.392, 3.821, 18.99], [1.33, 8.337, 24.77], [4.83, 9.708, 23.298], [6.429, 4.392, 18.882], [9.563, 0.816, 20.746], [1.33, 5.896, 24.828], [1.21, 9.457, 21.132], [6.573, 3.046, 22.823], [0.615, 0.308, 17.291], [7.598, 2.191, 17.497], [10.056, 6.05, 19.906], [0.327, 6.934, 13.24], [3.588, 5.56, 11.832], [8.158, 2.391, 12.609], [5.012, 7.775, 17.281], [10.085, 1.413, 14.562], [5.033, 5.764, 15.234], [2.731, 7.344, 17.362], [9.678, 6.073, 17.285], [3.001, 10.393, 15.418], [6.621, 6.933, 13.136], [4.062, 5.506, 18.558], [2.158, 4.12, 14.738]]}, "structure_after_r2SCAN": {"cell_angstrom": [10.5, 10.5, 30.0], "elements": "O O Si O Si Si Si O O O O Si O O O O O O O Si O Si O Si O Si Si O O Si O Si O O O O O Si O O Si O Si Si O O Si O O O O Si Si O O O Si O Si O O O O O O O O Si O Si Si O Hf O O Hf O Hf O O Hf O Hf O O O O O Hf Hf O O Hf O O O O Hf O O Hf O O O O O O O Hf Hf O O O O Hf O Hf O Hf Hf O O Hf Hf Hf O O Hf O O Hf O Hf O O O O Hf O Hf O O O O Ba O O Tl O O Ba Tl Tl Ba Ba O O Tl", "tags": "01110001101101101001010101101101101111000100010111111011000110001001110122111111122221211221121121211211112212212122222112221121222221112211212111111111111111", "positions_angstrom": [[1.367, 3.552, 9.198], [0.453, 5.413, 11.086], [6.923, 4.784, 9.664], [3.492, 7.596, 13.358], [2.68, 0.043, 7.403], [1.785, 3.06, 7.702], [7.221, 2.867, 6.087], [6.282, 9.138, 14.6], [10.009, 9.402, 11.988], [1.906, 1.447, 7.635], [8.447, 0.877, 10.639], [7.143, 8.534, 13.39], [5.672, 4.278, 8.79], [9.765, 8.78, 18.544], [4.09, 8.284, 10.842], [3.459, 10.0, 8.749], [3.579, 1.66, 11.437], [0.466, 3.497, 6.777], [2.461, 7.602, 8.729], [8.46, 2.437, 11.013], [6.526, 1.433, 5.686], [3.47, 8.75, 12.297], [8.234, 2.994, 7.439], [7.218, 10.323, 10.67], [9.153, 5.465, 6.709], [7.035, 5.716, 12.346], [9.37, 10.159, 17.715], [6.089, 9.77, 6.92], [5.84, 0.647, 10.859], [4.854, 0.952, 12.098], [8.081, 5.749, 9.028], [0.739, 9.815, 11.023], [9.88, 3.042, 10.7], [5.876, 3.805, 6.3], [0.507, 9.425, 14.497], [1.999, 9.161, 11.773], [6.31, 5.66, 10.892], [0.725, 3.881, 10.628], [10.291, 7.312, 8.022], [7.688, 7.738, 7.497], [4.943, 3.433, 7.611], [8.654, 8.353, 13.925], [8.811, 6.591, 7.83], [9.366, 3.856, 6.557], [3.839, 0.305, 6.255], [7.204, 9.299, 11.935], [5.399, 0.698, 6.652], [1.893, 1.568, 13.574], [8.61, 5.776, 12.117], [6.499, 4.439, 13.205], [4.278, 10.097, 12.811], [10.179, 5.65, 12.564], [6.858, 2.872, 13.564], [5.242, 8.067, 8.71], [7.416, 3.385, 10.272], [7.445, 2.665, 15.008], [3.756, 8.474, 9.281], [8.5, 3.417, 5.167], [6.584, 8.789, 8.087], [1.769, 3.351, 11.72], [10.349, 4.476, 13.61], [1.533, 9.385, 7.107], [3.312, 3.668, 7.4], [7.314, 9.8, 9.136], [9.453, 3.871, 18.3], [0.505, 9.265, 9.499], [5.182, 1.82, 7.842], [10.199, 8.59, 13.426], [5.58, 1.924, 13.178], [2.07, 1.786, 12.013], [1.046, 8.33, 8.285], [1.05, 0.908, 11.07], [7.751, 10.002, 23.149], [4.253, 0.937, 24.676], [-0.007, 2.292, 20.066], [6.234, 9.13, 16.629], [4.167, 7.585, 20.145], [2.482, 5.496, 20.234], [6.759, 7.222, 19.911], [4.274, 10.094, 20.937], [9.502, 4.279, 20.247], [9.498, 5.87, 22.867], [0.746, 4.75, 23.153], [2.501, 0.614, 22.864], [2.499, 5.861, 22.858], [7.656, 2.325, 20.516], [9.501, 0.619, 22.856], [2.718, 9.669, 18.667], [0.775, 2.521, 18.041], [6.0, 7.337, 24.249], [0.748, 0.936, 24.677], [4.977, 0.308, 16.779], [3.898, 3.648, 18.147], [0.746, 3.378, 24.627], [0.742, 3.076, 16.195], [0.776, 4.806, 21.086], [4.245, 3.379, 24.631], [5.435, 6.66, 18.521], [2.498, 3.335, 22.671], [6.898, 7.206, 17.148], [6.057, 3.65, 20.556], [7.748, 6.189, 24.683], [8.201, 9.865, 16.63], [8.647, 0.636, 18.779], [1.378, 7.3, 20.188], [5.97, 9.712, 18.773], [9.499, 8.592, 22.67], [5.999, 8.59, 22.666], [6.052, 8.857, 20.563], [9.5, 7.34, 24.255], [4.25, 6.188, 24.672], [4.557, 3.575, 16.428], [9.501, 3.343, 22.669], [7.677, 4.758, 21.061], [2.501, 7.334, 24.246], [2.5, 8.587, 22.662], [9.501, 2.086, 24.251], [6.001, 0.618, 22.859], [6.001, 2.084, 24.254], [4.265, 0.449, 18.634], [5.052, 2.252, 19.307], [7.751, 0.936, 24.677], [0.75, 10.001, 23.148], [2.5, 2.084, 24.255], [9.889, 8.074, 20.421], [4.211, 4.627, 20.976], [7.749, 8.631, 24.622], [2.601, 8.915, 20.467], [4.249, 8.629, 24.62], [7.752, 3.378, 24.624], [4.249, 4.746, 23.152], [6.001, 5.865, 22.861], [7.75, 4.753, 23.154], [2.778, 1.815, 17.979], [7.94, 9.723, 21.03], [1.893, 4.068, 18.878], [0.752, 8.63, 24.621], [4.251, 10.0, 23.148], [5.909, 4.636, 18.755], [9.086, 1.057, 20.623], [0.752, 6.188, 24.678], [0.629, 9.75, 20.975], [5.995, 3.339, 22.673], [0.111, 0.583, 17.2], [7.101, 2.408, 17.392], [9.493, 6.284, 19.745], [0.236, 7.078, 13.104], [3.525, 5.615, 11.781], [8.114, 2.45, 12.593], [4.539, 7.951, 17.065], [9.892, 1.583, 14.554], [4.876, 5.993, 15.126], [2.273, 7.457, 17.102], [9.235, 6.34, 17.143], [2.634, 10.634, 15.498], [6.523, 7.044, 13.092], [3.553, 5.731, 18.415], [2.014, 4.26, 14.647]]}, "run_times": ["melt and quench of 2 cells with the learned potential PET-MAD, 64 runs (158 atoms): 1,939 to 5,186 s each on 4 vCPUs (AMD EPYC, Intel Xeon).", "r²SCAN relaxation, 123 runs (158 atoms): 122 to 1,612 s each on 16 vCPUs (AMD EPYC, Intel Xeon).", "HSE06 single point, 4 runs (158 atoms): 371 to 1,193 s each on 16 vCPUs (AMD EPYC, Intel Xeon)."]}